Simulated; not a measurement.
{"formula": "Sc3CoAl", "space_group": "C2/m", "property": "magnetic ground state among collinear orders", "method": {"name": "r²SCAN", "program": "dft", "known_error": "On metals of V to Ni other than oxides and halides in our tests, it told rightly whether a magnet has a net moment or is an antiferromagnet in 82 of 96, made strong magnets' net moments 14% too large on average, and gave moments to 13 of 22 that have no magnetic order. Its competing phases and elements may have used any of our builds. Put on one zero, their energies agreed within 0.13 meV per atom in nine of ten, but about one magnetic run in fifty ended in another state."}, "notes": ["The moments are spins alone, and a site's is that within a sphere whose radius is about 0.4 of its atom's shortest bond.", "A label such as Sc2 counts that element's sites, in the structure's order.", "r²SCAN puts the magnetic metals Cr, Fe and Co too low in energy beside many of their compounds, so one that has been made can seem unstable, most of all where that element is among its competing phases.", "Plain r²SCAN's moments in the antiferromagnetic metals that we tested were about right where the measured ones are large, but 1 to 2 μB too high where those are about 2 μB or less. Plain r²SCAN also gives moments, small or large, to many metals that have no magnetic order."], "caution": "Some of these results are doubtful; see the notes after them.", "values": {"magnetic_order": "antiferromagnetic", "kind_of_order_is_decided_in_this_method": false, "net_moment_μB_per_formula_unit": 0.0, "site_moments_μB": {"Sc2": [0.06, -0.06], "Sc3": [0.04, -0.04], "Co": [0.47, -0.47]}, "list_of_orders": [{"order": "the ground state's order (spins opposed in none of the Co–Co pairs at 3.99 Å, all at 4.40 Å and all at 4.63 Å)", "energy_meV_per_magnetic_atom": -2.5}, {"order": "spins opposed in all of the Co–Co pairs at 3.99 Å, half at 4.40 Å, half at 4.63 Å and none at 5.60 Å (0.3 μB on Co)", "energy_meV_per_magnetic_atom": -1.8}, {"order": "spins opposed in none of the Co–Co pairs at 3.99 Å, none at 4.40 Å and all at 4.63 Å (0.3 μB on Co)", "energy_meV_per_magnetic_atom": -0.5}, {"order": "no moments", "energy_meV_per_magnetic_atom": 0}]}, "structure": {"cell": {"a": 15.083, "b": 3.986, "c": 6.375, "beta": 93.86}, "sites": [["Sc", "4i", 0.0033, 0, 0.248], ["Sc", "4i", 0.2132, 0, 0.3332], ["Sc", "4i", 0.3522, 0, 0.0144], ["Co", "4i", 0.167, 0, 0.7243], ["Al", "4i", 0.4018, 0, 0.4777]], "relaxed_in": "r²SCAN", "starting_structure": "a calculated one from the Alexandria database"}, "ground_state": {"method": "r²SCAN", "program": "dft", "energy_above_hull_meV_per_atom": 87}, "notes_on_the_results": {"notes": ["By their coarse meshes of k-points, the list's energies can be several meV off.", "The magnetic order is undecided, since the lowest states are too close to rank with confidence. The values are for one of them. Spins are parallel out to 3.99 Å, and opposed in all of the Co–Co pairs at 4.40 Å and in all at 4.63 Å. The spins form (100) layers 2.5 to 5.0 Å apart, two up and two down. Only some starts reach its moments, and DFT often gives such a metal moments that the real one lacks, so this one's may not be real.", "This is the lowest state found from 15 collinear starts. The list's distances and energies, per Co, are from rougher runs with fewer k-points, on the structure relaxed from parallel spins. With the two compared states relaxed and with the full k-points, this state lies 3.6 meV per Co below the state without moments."]}}